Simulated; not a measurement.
{"material": "amorphous Al₃O₃N", "defect": "Si in place of Al", "method": "These results are calculated by density functional theory, in the hybrid HSE06 unless a key names another functional. The film is modelled by 6 periodic cells, with no surface, which were chosen from 12 for a low energy and a wide gap. First the learned potential PET-MAD-S 1.6 quenched them from the melt at about 60 K/ps, with springs to keep hot anions from pairing. r²SCAN then aged each by keeping whichever of over 100 local disturbances lowered it, and r²SCAN+rVV10 relaxed it to zero stress. Plain r²SCAN then relaxed its atoms once more. Each site is a random Al atom of a cell. The film only relaxes about the defect, and isn't melted or annealed with it, so an impurity that was there during growth may be bonded otherwise. Our plane-wave PAW DFT code relaxed each charge at fixed volume and spin, first in r²SCAN (500 eV) from distorted starts and from the neighbouring charges' structures, and then in HSE06 (450 eV) from the best of those, at the k-point (¼, ¼, ¼), with Γ too for the band edges. Spin–orbit coupling and zero-point motion are left out. Charged cells have Kumagai and Oba's correction, and vertical levels that of Gake et al., both in our own code, with the film's dielectric constants from perturbation theory in r²SCAN, at Γ in one to three of its cells.", "known_error": "In our tests, mostly on vacancies, H and main-group guests in oxides and nitrides, a site's thermodynamic level in HSE06 moved by 0.05 eV in VASP at the same structures (root mean square), by 0.2 in a cell four times as large, and by 0.2 with 60% more starts, which moved a mean of six sites by 0.1. Most hardly moved, and a few by 1 eV or more. Those starts moved HSE06's vertical levels by 0.4 eV, and formation energies in both HSE06 and r²SCAN by 0.2, apart from two sites in Si₃N₄. Where we compared them, HSE06's gaps of such cells lay from about 1.5 eV under measured ones (SiO₂ and AlN) to about 1 over (Nb₂O₅), so whether a level near an edge is in a real film's gap isn't settled.", "check_against_measurements": "We found no measured level of an identified defect in an amorphous nitride. In HSE06, eleven vertical levels in amorphous oxides were 0.9 eV from measured absorption, photoemission and detrapping energies (root mean square), which misses our bar of 0.6, though an absorption also has the attraction that these leave out. The error in a change was 1.2 eV, against 2.1 for predicting none. HSE06's thermodynamic levels in two silicate glasses failed against redox potentials in melts: under 80% of pairs were in order, and changes were worse than predicting none. A melt compensates each charge and these cells don't, and the errors follow the defect's charge, by about 1 eV for each unit.", "definitions": "A level is the Fermi level at which two relaxed charges are equal in energy, whatever barrier lies between them. A vertical level keeps the atoms of its first charge, and has no attraction between electron and hole. Each method's edges are its own highest filled and lowest empty levels of the same cell with nothing added. They can be tail states, and they and the film's own traps can lie on the miscoordinated atoms that a fast quench leaves. U is the level at which a charge gains an electron less that at which it loses one. It is given only at sites where every carrier is on or beside the defect, and the spin on the Si changes in both steps with no bond between anions made or broken, so its mean needn't be the difference of the mean levels. A carrier counts as spread if under about half of it lies in a sphere of 15 atoms' volume. So small a cell can't hold a shallow, hydrogen-like state. A state with no unpaired electron is spin-restricted. Each method has its own state of each charge, which is the lowest that it found, except that one with a spread carrier has to be 0.7 eV lower to count, and one with a carrier trapped elsewhere 0.5 eV. Charges that weren't tried can be lower, as the film itself can trap further carriers. A bond is any contact within 0.45 Å of the covalent radii's sum that no third atom bridges at over 80°. Formation energies have the Fermi level at the method's own valence edge, and exchange atoms with Si and fcc Al. They leave out what the glass itself gained, where undoing the defect shows a gain. If the Si held all the change, its formal valence would be the charge plus 3. An atom's spin or share is that in its Voronoi cell.", "charges_tried": ["+1", "0", "−1"], "site": "1 of 6", "place_angstrom": [5.54, 5.31, 9.24], "bonds_of_the_Al_that_was_there_in_r2scan": "O at 1.76, O at 1.81, N at 1.83, O at 1.85 Å", "the_host_cells_atoms_by_number_of_bonds_in_r2scan": {"Al": {"4": 28, "5": 18, "6": 2}, "N": {"4": 16}, "O": {"3": 42, "4": 6}}, "structure_before_relaxing_made_from_the_r2scan_host": {"lattice_angstrom": [[10.774, 0.157, -0.122], [0.156, 10.521, -0.106], [-0.125, -0.107, 10.393]], "positions_angstrom": {"Al1": [5.99, 8.97, 6.45], "Al2": [10.01, 6.45, 3.83], "Al3": [9.03, 1.43, 5.79], "Al4": [8.91, 4.78, 9.29], "Al5": [5.64, 1.36, 5.29], "Al6": [7.68, 0.82, 0.96], "Al7": [2.91, 2.69, 2.61], "Al8": [1.27, 5.14, 8.08], "Al9": [4.89, 2.21, 9.53], "Al10": [9.44, 9.03, 2.05], "Al11": [3.37, 8.53, 4.75], "Al12": [6.07, 7.65, 3.89], "Al13": [5.68, 3.26, 1.41], "Al14": [7.52, 6.14, 5.97], "Al15": [10.36, 1.23, 1.78], "Al16": [0.39, 3.53, 4.42], "Al17": [7.42, 10.26, 3.69], "Al18": [6.94, 5.5, 3.08], "Al19": [7.24, 8.26, 1.04], "Al20": [1.81, 1.63, 10.02], "Al21": [9.11, 9.63, 8.13], "Al22": [4.69, 8.65, 9.72], "Al23": [5.06, 0.33, 1.96], "Al24": [8.85, 3.89, 2.1], "Al25": [1.78, 0.96, 4.71], "Al26": [4.84, 6.03, 6.11], "Al27": [10.25, 7.15, 7.22], "Al28": [6.33, 3.28, 6.9], "Al29": [2.38, 6.76, 10.2], "Al30": [2.74, 8.06, 7.6], "Al31": [7.39, 7.44, 8.73], "Al32": [1.24, 9.18, -0.06], "Al33": [1.91, 7.12, 2.56], "Al34": [1.87, 6.08, 5.5], "Al35": [10.3, 6.59, 0.78], "Al36": [6.49, 0.01, 8.87], "Al37": [3.19, 3.37, 5.77], "Al38": [1.0, 2.23, 6.86], "Al39": [0.38, 3.56, 1.07], "Al40": [0.56, 10.11, 7.22], "Al41": [9.68, 1.63, 9.02], "Al42": [9.36, 4.03, 6.96], "Al43": [2.33, 10.33, 2.22], "Al44": [8.98, 8.81, 5.14], "Al45": [3.57, 0.42, 7.5], "Al46": [3.39, 4.56, 0.68], "Al47": [4.64, 7.42, 1.71], "N48": [1.4, 6.79, 7.15], "N49": [10.15, 3.0, 5.73], "N50": [7.06, 8.84, 4.82], "N51": [2.11, 2.83, 4.29], "N52": [2.14, 3.19, 0.93], "N53": [9.74, 4.83, 0.56], "N54": [3.16, 6.29, 1.48], "N55": [6.66, 8.75, 9.76], "N56": [10.15, 5.36, 7.97], "N57": [4.9, 3.92, 10.24], "N58": [5.91, 1.47, 0.71], "N59": [2.81, 8.33, 9.42], "N60": [6.42, 7.02, 2.15], "N61": [4.21, 7.85, 6.32], "N62": [7.74, 9.84, 1.96], "N63": [6.2, 5.98, 4.72], "O64": [4.31, 3.71, 2.37], "O65": [7.42, 9.76, 7.37], "O66": [1.89, 8.7, 1.81], "O67": [4.75, -0.51, 8.6], "O68": [4.79, 9.22, 1.15], "O69": [10.84, 9.83, 8.81], "O70": [1.8, 3.84, 6.99], "O71": [7.35, 5.7, 9.3], "O72": [8.72, 5.33, 3.31], "O73": [2.31, 5.14, 9.49], "O74": [9.72, 8.23, 3.62], "O75": [10.38, 10.09, 1.11], "O76": [4.94, 2.91, 5.73], "O77": [0.61, 7.18, 10.34], "O78": [9.13, 6.86, 5.64], "O79": [7.71, 4.49, 6.58], "O80": [4.86, 6.79, 9.92], "O81": [5.05, 10.56, 6.09], "O82": [8.79, 0.1, 4.65], "O83": [4.45, 8.07, 3.44], "O84": [2.8, 10.04, 4.12], "O85": [5.85, 0.78, 3.61], "O86": [10.16, 8.96, 6.5], "O87": [1.85, 0.24, 0.53], "O88": [3.33, 1.58, 9.03], "O89": [7.06, 4.02, 2.12], "O90": [2.33, 9.75, 7.17], "O91": [3.51, 1.04, 2.34], "O92": [2.07, 7.37, 4.32], "O93": [0.46, 5.27, 4.8], "O94": [2.72, 1.62, 6.4], "O95": [0.7, 1.71, 8.53], "O96": [9.4, 0.74, 7.43], "O97": [7.26, 1.95, 5.84], "O98": [10.54, 3.45, 2.64], "O99": [5.31, 4.86, 7.5], "O100": [0.86, 0.83, 3.06], "O101": [0.33, 6.33, 2.46], "O102": [8.96, 7.67, 1.02], "O103": [6.68, 7.24, 7.11], "O104": [3.39, 5.18, 5.51], "O105": [10.62, 2.14, 0.23], "O106": [0.5, 0.65, 5.9], "O107": [8.19, 0.52, 9.65], "O108": [8.87, 3.16, 8.53], "O109": [6.04, 1.97, 8.24], "O110": [8.69, 1.96, 1.89], "O111": [9.06, 7.84, 8.43], "Si112": [5.54, 5.31, 9.24]}}, "gap_in_hse06_ev": 4.67, "gap_in_r2scan_ev": 3.72, "levels": [{"charges": "+1/0", "above_valence_edge_in_hse06_ev": 4.66, "below_conduction_edge_in_hse06_ev": 0.0, "above_valence_edge_in_r2scan_ev": 3.88, "notes_on_hse06": ["Here a carrier lies mainly on the film's atoms beyond the defect's first neighbours at charge 0, in a trap that the film has anyway or that the defect made."]}, {"charges": "0/−1", "above_valence_edge_in_hse06_ev": 3.59, "below_conduction_edge_in_hse06_ev": 1.07, "above_valence_edge_in_r2scan_ev": 2.94, "notes_on_hse06": ["Here a carrier lies mainly on the film's atoms beyond the defect's first neighbours at charge 0, in a trap that the film has anyway or that the defect made."]}, {"charges": "+1/−1", "above_valence_edge_in_hse06_ev": 4.13, "below_conduction_edge_in_hse06_ev": 0.54, "above_valence_edge_in_r2scan_ev": 3.41}], "vertical_levels": [{"from_charge": "−1", "to_charge": "0", "above_valence_edge_in_hse06_ev": 0.74, "below_conduction_edge_in_hse06_ev": 3.93}], "states_in_hse06": [{"charge": "+1", "unpaired_electrons": 0, "lowest_of_the_charges_tried_at_fermi_levels": "below 4.13 eV", "formation_energy_in_r2scan_ev": -0.86, "correction_included_in_hse06_ev": 0.2, "bonds_of_the_added_Si": "O at 1.60, O at 1.67, N at 1.73, O at 1.73 Å", "unpaired_electrons_tried_in_either_method": [0], "starts": {"HSE06": 1, "r²SCAN": 7}, "largest_force_ev_per_angstrom": 0.012, "relaxed_positions_of_atoms_that_moved_over_0.15_angstrom": {"Al47": [4.57, 7.55, 1.87], "O80": [4.95, 6.68, 9.46]}}, {"charge": "0", "unpaired_electrons": 1, "carriers": "some trapped elsewhere in the film", "formation_energy_in_r2scan_ev": 3.02, "bonds_of_the_added_Si": "O at 1.60, O at 1.67, O at 1.72, N at 1.72 Å", "atoms_with_most_spin": [{"atom": "Al39", "spin": 0.34, "from_the_added_atom_angstrom": 5.9, "bonds": "N at 1.86, O at 1.90, O at 1.92, N at 1.93 Å"}, {"atom": "N53", "spin": 0.11, "from_the_added_atom_angstrom": 4.3, "bonds": "Al at 1.78, Al at 1.89, Al at 1.89, Al at 1.93 Å"}], "other_minima": [{"uncorrected_energy_over_this_in_hse06_ev": 0.28, "unpaired_electrons": 1}, {"uncorrected_energy_over_this_in_hse06_ev": 0.69, "unpaired_electrons": 1, "carriers": "on or beside the defect"}], "unpaired_electrons_tried_in_either_method": [1], "starts": {"HSE06": 3, "r²SCAN": 15}, "largest_force_ev_per_angstrom": 0.022, "relaxed_positions_of_atoms_that_moved_over_0.15_angstrom": {"Al39": [0.42, 3.75, 0.93], "Al47": [4.58, 7.54, 1.87], "N53": [9.51, 4.82, 0.59], "O71": [7.24, 5.6, 9.23], "O80": [4.97, 6.7, 9.47]}}, {"charge": "−1", "unpaired_electrons": 0, "carriers": "on or beside the defect", "lowest_of_the_charges_tried_at_fermi_levels": "above 4.13 eV", "formation_energy_in_r2scan_ev": 5.96, "correction_included_in_hse06_ev": 0.16, "bonds_of_the_added_Si": "O at 1.62, N at 1.77, O at 1.81, Al at 2.40 Å", "unpaired_electrons_tried_in_either_method": [0, 2], "starts": {"HSE06": 1, "r²SCAN": 31}, "largest_force_ev_per_angstrom": 0.042, "relaxed_positions_of_atoms_that_moved_over_0.15_angstrom": {"Al9": [4.94, 2.08, 9.55], "Al28": [6.6, 3.02, 7.18], "Al29": [2.6, 6.78, 10.23], "Al36": [6.47, -0.16, 8.87], "N54": [3.08, 6.19, 1.6], "O67": [4.73, -0.68, 8.52], "O71": [7.24, 5.59, 9.22], "O76": [5.01, 2.92, 5.96], "O80": [4.57, 6.94, 10.32], "O99": [4.82, 5.53, 7.79], "O109": [6.09, 1.57, 8.33], "Si112": [5.77, 4.64, 8.75]}}]}